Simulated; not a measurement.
{"formula": "Cs2CaPu3O12", "space_group": "P-1", "property": "electric field gradients and quadrupole couplings", "method": {"name": "r²SCAN+U (U = 1 eV on Pu)", "program": "dft", "known_error": "In our tests on 74 crystals, none a known magnet or with a U, 83 quadrupole couplings lay typically 10% from the measured ones, but small ones can be far off, and in four salts with nearly degenerate d orbitals Fe's Mössbauer splittings were mostly 1.6 to 3 times too large."}, "notes": ["The gradients are for atoms at rest. Vzz is the tensor's principal value of largest size. A coupling is the size of eQVzz/h, for the isotope's tabulated quadrupole moment Q (Stone, IAEA, INDC(NDS)-0833, 2021). A site's number counts its element's sites in the structure's order.", "Spin–orbit coupling is left out, which can move the gradients at and beside Pu. In our tests it moved some heavy elements' by next to nothing, and Bi's in Bi₂Se₃ by over half.", "The gradients are those of the magnetic state, whose order, uneven filling of the orbitals or slight distortion can give a site a gradient or an asymmetry that the structure's symmetry forbids. Where it makes a site's atoms differ, the largest is given. An NQR line leaves out the hyperfine field of that order, which would split it.", "The remaining notes are on the crystal's structure and ground state.", "With spin–orbit coupling a gap in r²SCAN+U is usually too narrow, so it needn't be nearer the real one than the gap without.", "r²SCAN+U can choose the wrong magnetic order, or give one to a crystal that really has none.", "With a U, an order of the f orbitals can distort a crystal far more than it really does."], "caution": "Some of these results are doubtful; see the notes after them.", "values": {"sites": {"Cs": {"Vzz_1e21_V_per_m2": -0.45, "asymmetry": 0.81, "isotope": "133Cs", "quadrupole_coupling_size_MHz": 0.037, "highest_NQR_line_MHz": 0.007}, "Ca": {"Vzz_1e21_V_per_m2": -1.23, "asymmetry": 0.84, "isotope": "43Ca", "quadrupole_coupling_size_MHz": 1.22, "highest_NQR_line_MHz": 0.241}, "Pu1": {"Vzz_1e21_V_per_m2": null}, "Pu2": {"Vzz_1e21_V_per_m2": null}, "Pu3": {"Vzz_1e21_V_per_m2": null}, "O1": {"Vzz_1e21_V_per_m2": 6.13, "asymmetry": 0.75, "Vzz_axis": "towards a neighbouring Pu", "isotope": "17O", "quadrupole_coupling_size_MHz": 3.79, "highest_NQR_line_MHz": 1.05}, "O2": {"Vzz_1e21_V_per_m2": 5.04, "asymmetry": 0.48, "Vzz_axis": "towards a neighbouring Pu", "isotope": "17O", "quadrupole_coupling_size_MHz": 3.12, "highest_NQR_line_MHz": 0.898}, "O3": {"Vzz_1e21_V_per_m2": 5.93, "asymmetry": 0.46, "Vzz_axis": "towards a neighbouring Pu", "isotope": "17O", "quadrupole_coupling_size_MHz": 3.67, "highest_NQR_line_MHz": 1.06}, "O4": {"Vzz_1e21_V_per_m2": -4.83, "asymmetry": 0.94, "Vzz_axis": "at 87° to its shortest bond (to Pu)", "isotope": "17O", "quadrupole_coupling_size_MHz": 2.99, "highest_NQR_line_MHz": 0.798}, "O5": {"Vzz_1e21_V_per_m2": 5.76, "asymmetry": 0.61, "Vzz_axis": "towards a neighbouring Pu", "isotope": "17O", "quadrupole_coupling_size_MHz": 3.57, "highest_NQR_line_MHz": 1.01}, "O6": {"Vzz_1e21_V_per_m2": 5.86, "asymmetry": 0.23, "Vzz_axis": "towards a neighbouring Pu", "isotope": "17O", "quadrupole_coupling_size_MHz": 3.63, "highest_NQR_line_MHz": 1.08}}}, "structure": {"cell": {"a": 7.627, "b": 7.641, "c": 7.679, "alpha": 62.6, "beta": 63.52, "gamma": 63.11}, "sites": [["Cs", "2i", 0.3956, 0.3703, 0.3762], ["Ca", "1a", 0, 0, 0], ["Pu", "1b", 0, 0, 0.5], ["Pu", "1c", 0, 0.5, 0], ["Pu", "1d", 0.5, 0, 0], ["O", "2i", 0.0701, 0.7092, 0.6603], ["O", "2i", 0.0726, 0.6483, 0.0755], ["O", "2i", 0.0891, 0.0555, 0.6525], ["O", "2i", 0.3049, 0.3164, 0.925], ["O", "2i", 0.3207, 0.9319, 0.2907], ["O", "2i", 0.3502, 0.9236, 0.9262]], "relaxed_in": "r²SCAN+U (U = 1 eV on Pu)", "starting_structure": "a calculated one from the Alexandria database"}, "ground_state": {"method": "r²SCAN+U", "program": "dft", "energy_above_hull_meV_per_atom": 38, "magnetic_order": "ferrimagnetic", "kind_of_order_is_decided_in_this_method": false}, "notes_on_the_results": {"notes": ["In 10²¹ V/m², Vzz comes out as +64.9 (asymmetry 0.92) at Pu1, +81.4 (asymmetry 0.53) at Pu2 and +78.5 (asymmetry 0.45) at Pu3. That isn't given as a value, since the f shell may be partly filled, and this calculation can't be relied on for which of its orbitals are filled.", "By Löwdin's projections, O1's p orbital along the axis of Vzz holds 1.43 electrons, and the two across it 1.60 each on average; O3's p orbital along the axis of Vzz holds 1.43 electrons, and the two across it 1.59 each on average; O6's p orbital along the axis of Vzz holds 1.43 electrons, and the two across it 1.59 each on average. These counts move charge from anions to cations, so they compare only between sites with like neighbours, and to about 0.03 electron. In our tests an imbalance of under 0.2 electron followed the gradient poorly.", "Where the asymmetry is near 1, Vzz's sign and axis say little.", "The remaining notes are on the crystal's structure and ground state.", "The crystal's relaxation began in space group R-3m with 18 atoms in the primitive cell, and didn't keep that symmetry.", "The ground state's moments on plutonium are the spins alone, without the orbital moments that spin–orbit coupling brings. The real moments on plutonium, and their order, may be quite different, or they may vanish.", "The magnetic order is undecided, since the lowest states are too close to rank with confidence.", "The electrons with a U may settle in several states, and this is the lowest that a search found in this cell."]}, "run_times": {"this_property": ["r²SCAN+U single point with electric field gradients (18 atoms, 144 k-points, spin-polarised): 99 s on 16 vCPUs (Intel Xeon).", "r²SCAN+U single point (18 atoms, 144 k-points, spin-polarised): 65 s on 16 vCPUs (AMD EPYC).", "Together these used 44 vCPU-minutes."]}}